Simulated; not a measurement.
{"formula": "CsGdHgSe3", "space_group": "Cmcm", "property": "relaxed structure and ground state", "method": {"name": "r²SCAN", "program": "dft", "spin_orbit_shift_from": {"band gap": "r²SCAN+SOC", "formation energy": "r²SCAN+SOC"}, "in_general": "The crystal is relaxed with density functional theory in a plane-wave PAW code, using r²SCAN, a meta-GGA functional, with spin. DFT starts from a learned potential's guess (PET-MAD or PET-OMat) where that lies near the starting structure, and from the starting structure too where the guess goes far. A few collinear magnetic orders are tried wherever a moment survives, and the relaxation keeps the starting symmetry unless such an order lowers it. All this is at 0 K, for perfectly ordered crystals, without zero-point energy, spin–orbit coupling, a Hubbard U or long-range dispersion forces."}, "structure": {"cell": {"a": 4.308, "b": 16.127, "c": 11.182}, "sites": [["Cs", "4c", 0, 0.2567, 0.25], ["Gd", "4a", 0, 0, 0], ["Hg", "4c", 0, 0.5472, 0.25], ["Se", "4c", 0, 0.9409, 0.25], ["Se", "8f", 0, 0.3797, 0.5429]], "relaxed_in": "r²SCAN", "starting_structure": "a measured one from the Crystallography Open Database", "before_relaxation": {"space_group": "Cmcm", "cell": {"a": 4.276, "b": 15.877, "c": 11.114}, "sites": [["Cs", "4c", 0, 0.2566, 0.25], ["Gd", "4a", 0, 0, 0], ["Hg", "4c", 0, 0.546, 0.25], ["Se", "4c", 0, 0.9392, 0.25], ["Se", "8f", 0, 0.3772, 0.544]]}}, "values": {"volume_Å3_per_atom": 32.37, "density_g_per_cm3": 6.22, "formation_energy_eV_per_atom": -1.445, "cohesive_energy_eV_per_atom": 3.57, "band_gap_eV": 1.87, "least_direct_gap_eV": 1.87, "formation_energy_with_spin_orbit_eV_per_atom": -1.453, "band_gap_with_spin_orbit_eV": 1.77, "magnetic_order": "antiferromagnetic", "net_spin_moment_μB_per_formula_unit": 0.0, "largest_atomic_spin_moment_μB": 6.99}, "measured": ["Measured at 153 K: a = 4.276 Å, b = 15.877 Å and c = 11.114 Å (Mitchell et al., Inorganic Chemistry, 2003; COD 4313801). The relaxed volume is 3.0% larger. In the measured cell, the relaxed fractional coordinates put every atom within 0.05 Å of its measured place."], "notes_on_the_results": {"notes": ["Relaxed CsGdHgSe₃: space group Cmcm, 12 atoms in the primitive cell, 32.37 Å³ per atom, 6.22 g/cm³", "Neighbours: Cs has 8 Se (2 at 3.67, 2 at 3.83 and 4 at 3.85 Å). Gd has 6 Se (4 at 2.94 and 2 at 2.95 Å) [GdSe₆ octahedron, angles 86 to 94°]. Hg has 4 Se (2 at 2.60 and 2 at 2.75 Å) [HgSe₄ tetrahedron, angles 103 to 126°]. Se1 has 2 Hg at 2.75 Å, 2 Gd at 2.95 Å and 2 Cs at 3.67 Å. Se2 has 1 Hg at 2.60 Å, 2 Gd at 2.94 Å and 3 Cs (1 at 3.83 and 2 at 3.85 Å). The shortest Gd–Hg distance is 3.61 Å.", "Formation energy: −1.445 eV per atom, from bcc Cs (space group Im-3m), ferromagnetic hcp Gd (space group P6_3/mmc), solid Hg (space group R-3m) and trigonal Se (space group P3_121).", "Magnetism: antiferromagnetic, with no net moment. Spins are opposed in all of the Gd–Gd pairs at 4.31 Å and in all at 5.59 Å. The spins form alternating (112) layers, 3.3 Å apart. The pairs that Se bridges at over 140° are Gd–Se–Gd at 5.59 Å (142°), all opposed. The moments within atomic spheres, whose radii are about 0.4 of each atom's shortest bond and so grow with it, are Gd ±6.99 μB.", "This is the lowest state found from nine collinear starts. On the structure relaxed from parallel spins, rougher runs with fewer k-points give the states these energies in meV per Gd, by the share of Gd–Gd pairs that are opposed: this order (all at 4.31 Å, all at 5.59 Å and half at 8.35 Å), −2.1; all at 4.31 Å, half at 5.59 Å and half at 8.35 Å, −1.7; all at 4.31 Å, none at 5.59 Å and half at 8.35 Å, −1.3; none at 4.31 Å, all at 5.59 Å and none at 8.35 Å, −1.0; parallel, 0. With the full k-points, and relaxed only where that promised a gain, this state lies 1.8 meV per Gd below parallel spins. Relaxing this order promised next to no gain, so its structure is the one to which the parallel start relaxed. The list leaves out further states, from −1.0 up.", "Band gap (r²SCAN): 1.87 eV, direct. That is in the zone of the magnetic cell, which is twice as large as the crystal's primitive cell and folds its bands.", "Band gap in r²SCAN, with spin–orbit coupling: 1.77 eV, against 1.87 eV without it.", "Spin moments in μB with the coupling (and without it, on the same k-mesh), given without their signs, and started from the ground state's own along c: Gd 6.96 (6.99). Orbital moments aren't counted.", "In r²SCAN the coupling lowers the formation energy by 0.008 eV per atom, to −1.453."]}, "run_times": {"this_calculation": ["r²SCAN single point, 14 runs (spin-polarised): from 10 s (12 atoms, 20 k-points, light settings) to 47 s (24 atoms, 12 k-points, light settings) on 4 vCPUs, summing to 4.2 min.", "r²SCAN single point, 3 runs (spin-polarised): from 9 s (12 atoms, 120 k-points) to 30 s (12 atoms, 144 k-points) on 16 vCPUs, summing to 60 s.", "r²SCAN relaxation (12 atoms, 24 k-points, spin-polarised, 5 steps): 9 s on 16 vCPUs (AMD EPYC).", "r²SCAN single point with band energies, 2 runs (24 atoms, 72 k-points, spin-polarised): 28 s (bands at 5 k-points) and 85 s (bands at 62 k-points) on 16 vCPUs (AMD EPYC).", "r²SCAN+SOC single point with band energies (24 atoms, 8 k-points, bands at 11 k-points): 8.4 min on 16 vCPUs (AMD EPYC).", "Together these used 3.3 vCPU-hours."]}}